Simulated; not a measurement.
{"material": "amorphous Hf₀.₈Ti₀.₂O₁.₇₁N₀.₁₉ on GaN", "family": "amorphous insulators on GaN and silicon carbide", "design": {"channel": "GaN", "host": "Hf", "guest": "Ti", "share": 0.2, "nitrogen": 0.1}, "what": "one periodic stack of amorphous Hf₀.₈Ti₀.₂O₁.₇₁N₀.₁₉ and GaN(0001), with two interfaces", "formula": "Ga120Hf29Ti7H18N128O69", "method": "Quenched from the melt with the learned potential PET-MAD, and partly relaxed in r²SCAN with the channel's inner planes held. The barriers use this stack's line-up, HSE06 edges for the channel, and dielectric-dependent PBE0 edges for the vibrating glass. The channel is two mirrored halves, whose backs are capped with hydrogen and face each other across a gap.", "check_against_measurements": {"summary": "Barriers for holes were compared with 18 photoemission values from three groups, mostly of simple oxides on GaN. A change of insulator within one group's values was 0.63 eV off, against 1.03 eV for predicting no change, but among the metal oxides alone it was hardly better than predicting no change. Barriers for electrons failed the same check (1.6 eV off, no better than no change), and oxynitrides, the interface's own dipole and the other properties are unchecked.", "properties": {"barrier for holes": {"bar": "missed, with an error in a change of 0.63 eV, where 0.5 was allowed and predicting no change gives 1.03", "least_change_taken_as_resolved": "0.65 eV"}}, "failed": {"barrier for electrons": "an error in a change of 1.63 eV, against a bar of 0.50 and 1.60 for predicting no change"}}, "known_limit": "Against 12 measured cases on GaN and SiC, ten of this method's conduction edges were within about 0.8 eV, as often high as low. MgO's was about 3 eV too low, and that of an oxide of Al and Ti 1.5 eV too high. So a change in the barrier for electrons between insulators was no better than predicting none.", "caveats": ["By our own rule, a cell is partly crystallised if its cations' strongest Bragg peak is over half a perfect crystal's. Glassy ones have 0.15 to 0.4 of it, and some lie between.", "The hybrid's gaps of these glasses can miss those of real films by about 2 eV either way. Silica's is 9.9 eV against a measured 8.9 (Afanas'ev and Stesmans, 2000), and MgO's barriers on GaN are 2.3 eV for holes and 0.1 for electrons, against a measured 1.2 and 2.8 (Supardan and colleagues, 2019)."], "against_photoemission": "This very pair wasn't compared. In the check's HfO₂ on GaN, the barrier for holes is 0.31 eV above the median of 2 series of measurements (whose values span 1.3 eV). Nitrogen moves the valence edge, and this design may miss by another amount.", "quench_ps": 13.8, "partly_crystallised": false, "strongest_bragg_peak_of_the_cations": 0.304, "barriers_ev": {"electrons": 0.858, "holes": 0.695}, "r2scan_gap_at_one_k_point_ev": 2.141, "largest_force_left_ev_angstrom": 0.071, "structure_from_learned_potential": {"lattice_angstrom": [[9.567, 5.524, 0.0], [-9.567, 5.524, 0.0], [0.0, 0.0, 44.169]], "sites_fractional": [["Ga", 0.9926, 0.4953, 0.6354], ["Ga", 0.1636, 0.8333, 0.6356], ["Ga", 0.9922, 0.9941, 0.6356], ["Ga", 0.161, 0.3295, 0.6359], ["Ga", 0.3234, 0.6613, 0.6345], ["Ga", 0.3283, 0.1687, 0.6372], ["Ga", 0.4974, 0.5029, 0.6351], ["Ga", 0.6576, 0.8293, 0.6338], ["Ga", 0.4936, 0.9972, 0.6345], ["Ga", 0.662, 0.3333, 0.6326], ["Ga", 0.8315, 0.6641, 0.6363], ["Ga", 0.831, 0.1614, 0.6346], ["N", 0.1594, 0.665, 0.621], ["N", 0.3293, 0.002, 0.6211], ["N", 0.1595, 0.1626, 0.6217], ["N", 0.3273, 0.4966, 0.621], ["N", 0.4901, 0.829, 0.6202], ["N", 0.4943, 0.3332, 0.6203], ["N", 0.6659, 0.6665, 0.6208], ["N", 0.8278, 0.9946, 0.6202], ["N", 0.6632, 0.1639, 0.6209], ["N", 0.8295, 0.4983, 0.6203], ["N", 0.9975, 0.832, 0.6207], ["N", 0.9957, 0.329, 0.6206], ["Ga", 0.1655, 0.6667, 0.5766], ["Ga", 0.3325, 0.0005, 0.5768], ["Ga", 0.1659, 0.166, 0.5771], ["Ga", 0.3326, 0.4993, 0.5766], ["Ga", 0.4986, 0.8327, 0.5761], ["Ga", 0.4986, 0.3331, 0.5764], ["Ga", 0.6672, 0.6666, 0.5766], ["Ga", 0.8332, 0.9995, 0.5762], ["Ga", 0.6664, 0.1661, 0.5764], ["Ga", 0.8335, 0.5005, 0.5763], ["Ga", 0.9998, 0.8334, 0.5767], ["Ga", 0.9998, 0.3327, 0.5765], ["N", 0.0, 0.5, 0.5619], ["N", 0.1667, 0.8333, 0.5619], ["N", 0.0, 0.0, 0.5619], ["N", 0.1667, 0.3333, 0.5619], ["N", 0.3333, 0.6667, 0.5619], ["N", 0.3333, 0.1667, 0.5619], ["N", 0.5, 0.5, 0.5619], ["N", 0.6667, 0.8333, 0.5619], ["N", 0.5, 0.0, 0.5619], ["N", 0.6667, 0.3333, 0.5619], ["N", 0.8333, 0.6667, 0.5619], ["N", 0.8333, 0.1667, 0.5619], ["Ga", 0.0, 0.5, 0.5176], ["Ga", 0.1667, 0.8333, 0.5176], ["Ga", 0.0, 0.0, 0.5176], ["Ga", 0.1667, 0.3333, 0.5176], ["Ga", 0.3333, 0.6667, 0.5176], ["Ga", 0.3333, 0.1667, 0.5176], ["Ga", 0.5, 0.5, 0.5176], ["Ga", 0.6667, 0.8333, 0.5176], ["Ga", 0.5, 0.0, 0.5176], ["Ga", 0.6667, 0.3333, 0.5176], ["Ga", 0.8333, 0.6667, 0.5176], ["Ga", 0.8333, 0.1667, 0.5176], ["N", 0.1667, 0.6667, 0.5031], ["N", 0.3333, 1.0, 0.5031], ["N", 0.1667, 0.1667, 0.5031], ["N", 0.3333, 0.5, 0.5031], ["N", 0.5, 0.8333, 0.5031], ["N", 0.5, 0.3333, 0.5031], ["N", 0.6667, 0.6667, 0.5031], ["N", 0.8333, 1.0, 0.5031], ["N", 0.6667, 0.1667, 0.5031], ["N", 0.8333, 0.5, 0.5031], ["N", 0.0, 0.8333, 0.5031], ["N", 1.0, 0.3333, 0.5031], ["Ga", 0.1667, 0.6667, 0.4588], ["Ga", 0.3333, 1.0, 0.4588], ["Ga", 0.1667, 0.1667, 0.4588], ["Ga", 0.3333, 0.5, 0.4588], ["Ga", 0.5, 0.8333, 0.4588], ["Ga", 0.5, 0.3333, 0.4588], ["Ga", 0.6667, 0.6667, 0.4588], ["Ga", 0.8333, 1.0, 0.4588], ["Ga", 0.6667, 0.1667, 0.4588], ["Ga", 0.8333, 0.5, 0.4588], ["Ga", 0.0, 0.8333, 0.4588], ["Ga", 1.0, 0.3333, 0.4588], ["N", 0.0, 0.5, 0.4443], ["N", 0.1667, 0.8333, 0.4443], ["N", 0.0, 0.0, 0.4443], ["N", 0.1667, 0.3333, 0.4443], ["N", 0.3333, 0.6667, 0.4443], ["N", 0.3333, 0.1667, 0.4443], ["N", 0.5, 0.5, 0.4443], ["N", 0.6667, 0.8333, 0.4443], ["N", 0.5, 0.0, 0.4443], ["N", 0.6667, 0.3333, 0.4443], ["N", 0.8333, 0.6667, 0.4443], ["N", 0.8333, 0.1667, 0.4443], ["Ga", 0.0, 0.5, 0.4], ["Ga", 0.1667, 0.8333, 0.4], ["Ga", 0.0, 0.0, 0.4], ["Ga", 0.1667, 0.3333, 0.4], ["Ga", 0.3333, 0.6667, 0.4], ["Ga", 0.3333, 0.1667, 0.4], ["Ga", 0.5, 0.5, 0.4], ["Ga", 0.6667, 0.8333, 0.4], ["Ga", 0.5, 0.0, 0.4], ["Ga", 0.6667, 0.3333, 0.4], ["Ga", 0.8333, 0.6667, 0.4], ["Ga", 0.8333, 0.1667, 0.4], ["N", 0.1667, 0.6667, 0.3855], ["N", 0.3333, 1.0, 0.3855], ["N", 0.1667, 0.1667, 0.3855], ["N", 0.3333, 0.5, 0.3855], ["N", 0.5, 0.8333, 0.3855], ["N", 0.5, 0.3333, 0.3855], ["N", 0.6667, 0.6667, 0.3855], ["N", 0.8333, 1.0, 0.3855], ["N", 0.6667, 0.1667, 0.3855], ["N", 0.8333, 0.5, 0.3855], ["N", 0.0, 0.8333, 0.3855], ["N", 1.0, 0.3333, 0.3855], ["H", 0.3333, 1.0, 0.3624], ["H", 0.1667, 0.1667, 0.3624], ["H", 0.3333, 0.5, 0.3624], ["H", 0.5, 0.8333, 0.3624], ["H", 0.6667, 0.6667, 0.3624], ["H", 0.6667, 0.1667, 0.3624], ["H", 0.8333, 0.5, 0.3624], ["H", 0.0, 0.8333, 0.3624], ["H", 1.0, 0.3333, 0.3624], ["Ga", 1.0, 0.4968, 0.0008], ["Ga", 0.1727, 0.8341, 0.9984], ["Ga", 0.0001, 0.9986, 0.999], ["Ga", 0.1704, 0.3348, 0.002], ["Ga", 0.3373, 0.6694, 0.0002], ["Ga", 0.3331, 0.1627, 0.0003], ["Ga", 0.5033, 0.4993, 0.0019], ["Ga", 0.6678, 0.829, 0.9992], ["Ga", 0.5055, 0.9996, 0.9993], ["Ga", 0.6702, 0.3302, 0.9997], ["Ga", 0.837, 0.665, 0.0028], ["Ga", 0.8358, 0.1627, 0.0039], ["N", 0.1669, 0.6662, 0.0139], ["N", 0.3371, 0.9991, 0.0142], ["N", 0.1659, 0.1644, 0.0144], ["N", 0.3381, 0.5032, 0.0152], ["N", 0.5042, 0.8325, 0.0145], ["N", 0.5013, 0.33, 0.0139], ["N", 0.6684, 0.6646, 0.0157], ["N", 0.8348, 0.9939, 0.0152], ["N", 0.6681, 0.1636, 0.0155], ["N", 0.8353, 0.4974, 0.0152], ["N", 0.0063, 0.8353, 0.0135], ["N", 0.0033, 0.3327, 0.0158], ["Ga", 0.1668, 0.6671, 0.0584], ["Ga", 0.334, 0.9998, 0.0584], ["Ga", 0.1662, 0.166, 0.0588], ["Ga", 0.3344, 0.5012, 0.0592], ["Ga", 0.5009, 0.8335, 0.0585], ["Ga", 0.5005, 0.3326, 0.0586], ["Ga", 0.6666, 0.6669, 0.0593], ["Ga", 0.8335, 0.9982, 0.0591], ["Ga", 0.666, 0.1659, 0.0592], ["Ga", 0.8336, 0.4992, 0.0591], ["Ga", 0.0018, 0.8345, 0.0584], ["Ga", 0.0007, 0.3338, 0.0596], ["N", 0.0, 0.5, 0.0733], ["N", 0.1667, 0.8333, 0.0733], ["N", 0.0, 0.0, 0.0733], ["N", 0.1667, 0.3333, 0.0733], ["N", 0.3333, 0.6667, 0.0733], ["N", 0.3333, 0.1667, 0.0733], ["N", 0.5, 0.5, 0.0733], ["N", 0.6667, 0.8333, 0.0733], ["N", 0.5, 0.0, 0.0733], ["N", 0.6667, 0.3333, 0.0733], ["N", 0.8333, 0.6667, 0.0733], ["N", 0.8333, 0.1667, 0.0733], ["Ga", 0.0, 0.5, 0.1176], ["Ga", 0.1667, 0.8333, 0.1176], ["Ga", 0.0, 0.0, 0.1176], ["Ga", 0.1667, 0.3333, 0.1176], ["Ga", 0.3333, 0.6667, 0.1176], ["Ga", 0.3333, 0.1667, 0.1176], ["Ga", 0.5, 0.5, 0.1176], ["Ga", 0.6667, 0.8333, 0.1176], ["Ga", 0.5, 0.0, 0.1176], ["Ga", 0.6667, 0.3333, 0.1176], ["Ga", 0.8333, 0.6667, 0.1176], ["Ga", 0.8333, 0.1667, 0.1176], ["N", 0.1667, 0.6667, 0.1321], ["N", 0.3333, 1.0, 0.1321], ["N", 0.1667, 0.1667, 0.1321], ["N", 0.3333, 0.5, 0.1321], ["N", 0.5, 0.8333, 0.1321], ["N", 0.5, 0.3333, 0.1321], ["N", 0.6667, 0.6667, 0.1321], ["N", 0.8333, 1.0, 0.1321], ["N", 0.6667, 0.1667, 0.1321], ["N", 0.8333, 0.5, 0.1321], ["N", 0.0, 0.8333, 0.1321], ["N", 1.0, 0.3333, 0.1321], ["Ga", 0.1667, 0.6667, 0.1764], ["Ga", 0.3333, 1.0, 0.1764], ["Ga", 0.1667, 0.1667, 0.1764], ["Ga", 0.3333, 0.5, 0.1764], ["Ga", 0.5, 0.8333, 0.1764], ["Ga", 0.5, 0.3333, 0.1764], ["Ga", 0.6667, 0.6667, 0.1764], ["Ga", 0.8333, 1.0, 0.1764], ["Ga", 0.6667, 0.1667, 0.1764], ["Ga", 0.8333, 0.5, 0.1764], ["Ga", 0.0, 0.8333, 0.1764], ["Ga", 1.0, 0.3333, 0.1764], ["N", 0.0, 0.5, 0.1909], ["N", 0.1667, 0.8333, 0.1909], ["N", 0.0, 0.0, 0.1909], ["N", 0.1667, 0.3333, 0.1909], ["N", 0.3333, 0.6667, 0.1909], ["N", 0.3333, 0.1667, 0.1909], ["N", 0.5, 0.5, 0.1909], ["N", 0.6667, 0.8333, 0.1909], ["N", 0.5, 0.0, 0.1909], ["N", 0.6667, 0.3333, 0.1909], ["N", 0.8333, 0.6667, 0.1909], ["N", 0.8333, 0.1667, 0.1909], ["Ga", 0.0, 0.5, 0.2352], ["Ga", 0.1667, 0.8333, 0.2352], ["Ga", 0.0, 0.0, 0.2352], ["Ga", 0.1667, 0.3333, 0.2352], ["Ga", 0.3333, 0.6667, 0.2352], ["Ga", 0.3333, 0.1667, 0.2352], ["Ga", 0.5, 0.5, 0.2352], ["Ga", 0.6667, 0.8333, 0.2352], ["Ga", 0.5, 0.0, 0.2352], ["Ga", 0.6667, 0.3333, 0.2352], ["Ga", 0.8333, 0.6667, 0.2352], ["Ga", 0.8333, 0.1667, 0.2352], ["N", 0.1667, 0.6667, 0.2497], ["N", 0.3333, 1.0, 0.2497], ["N", 0.1667, 0.1667, 0.2497], ["N", 0.3333, 0.5, 0.2497], ["N", 0.5, 0.8333, 0.2497], ["N", 0.5, 0.3333, 0.2497], ["N", 0.6667, 0.6667, 0.2497], ["N", 0.8333, 1.0, 0.2497], ["N", 0.6667, 0.1667, 0.2497], ["N", 0.8333, 0.5, 0.2497], ["N", 0.0, 0.8333, 0.2497], ["N", 1.0, 0.3333, 0.2497], ["H", 0.3333, 1.0, 0.2728], ["H", 0.1667, 0.1667, 0.2728], ["H", 0.3333, 0.5, 0.2728], ["H", 0.5, 0.8333, 0.2728], ["H", 0.6667, 0.6667, 0.2728], ["H", 0.6667, 0.1667, 0.2728], ["H", 0.8333, 0.5, 0.2728], ["H", 0.0, 0.8333, 0.2728], ["H", 1.0, 0.3333, 0.2728], ["O", 0.5168, 0.5004, 0.9583], ["O", 0.2039, 0.5833, 0.7913], ["Ti", 0.6669, 0.3669, 0.824], ["Hf", 0.6904, 0.1926, 0.6995], ["O", 0.5045, 0.1121, 0.7945], ["N", 0.7111, 0.5316, 0.848], ["Hf", 0.0361, 0.5204, 0.8243], ["O", 0.4396, 0.8541, 0.7898], ["Hf", 0.9754, 0.8012, 0.7862], ["Hf", 0.7882, 0.9516, 0.7042], ["Hf", 0.8331, 0.2953, 0.9361], ["O", 0.8401, 0.3668, 0.836], ["Hf", 0.4927, 0.2753, 0.7658], ["O", 0.5213, 0.3945, 0.8076], ["O", 0.0453, 0.5473, 0.7363], ["N", 0.685, 0.8165, 0.9564], ["O", 0.8235, 0.6551, 0.9614], ["O", 0.0374, 0.769, 0.7455], ["O", 0.4993, 0.9788, 0.9583], ["O", 0.9955, 0.9953, 0.9543], ["O", 0.006, 0.6539, 0.8561], ["Hf", 0.3663, 0.8507, 0.9295], ["O", 0.2116, 0.6662, 0.9047], ["O", 0.7575, 0.6917, 0.7878], ["Hf", 0.2003, 0.7199, 0.758], ["Hf", 0.653, 0.6563, 0.7481], ["Hf", 0.1709, 0.1183, 0.8125], ["O", 0.8498, 0.1509, 0.9624], ["O", 0.3148, 0.9887, 0.9011], ["O", 0.9636, 0.6041, 0.7919], ["O", 0.9576, 0.0967, 0.729], ["N", 0.3303, 0.1881, 0.6802], ["O", 0.6962, 0.3145, 0.9598], ["Hf", 0.5639, 0.0174, 0.7623], ["Hf", 0.1522, 0.9863, 0.9302], ["Hf", 0.2705, 0.4689, 0.7697], ["O", 0.6501, 0.3255, 0.6753], ["O", 0.4832, 0.993, 0.6772], ["O", 0.2967, 0.4552, 0.9059], ["Hf", 0.9551, 0.1684, 0.7701], ["O", 0.5823, 0.7725, 0.7319], ["Hf", 0.3358, 0.018, 0.7045], ["N", 0.1679, 0.4892, 0.8532], ["O", 0.9997, 0.4661, 0.9588], ["O", 0.0204, 0.8664, 0.8336], ["O", 0.4782, 0.6622, 0.8491], ["O", 0.1651, 0.0162, 0.7229], ["N", 0.519, 0.1708, 0.7297], ["Ti", 0.1521, 0.8361, 0.8611], ["O", 0.8295, 0.8099, 0.7281], ["O", 0.8231, 0.2957, 0.7321], ["O", 0.4789, 0.8086, 0.8979], ["Hf", 0.6327, 0.8556, 0.8676], ["O", 0.127, 0.3421, 0.738], ["O", 0.5084, 0.5117, 0.6766], ["O", 0.4807, 0.5786, 0.78], ["O", 0.9675, 0.975, 0.6786], ["O", 0.6173, 0.4689, 0.737], ["Ti", 0.6859, 0.6532, 0.942], ["O", 0.641, 0.0166, 0.8483], ["Hf", 0.8185, 0.9889, 0.9339], ["O", 0.4886, 0.3393, 0.9044], ["O", 0.1953, 0.8593, 0.9557], ["N", 0.3602, 0.8773, 0.733], ["Ti", 0.6646, 0.4205, 0.8857], ["Ti", 0.3108, 0.6592, 0.868], ["Hf", 0.132, 0.3126, 0.8741], ["O", 0.1517, 0.282, 0.7951], ["O", 0.9942, 0.472, 0.676], ["O", 0.3189, 0.6786, 0.9584], ["Hf", 0.3455, 0.3386, 0.9348], ["Ti", 0.3628, 0.9321, 0.8128], ["O", 0.6306, 0.8315, 0.6751], ["O", 0.864, 0.6729, 0.6769], ["O", 0.2094, 0.3694, 0.961], ["O", 0.2097, 0.1705, 0.9061], ["Hf", 0.1702, 0.1957, 0.7108], ["O", 0.6491, 0.0103, 0.7209], ["O", 0.9945, 0.005, 0.7868], ["O", 0.959, 0.3559, 0.7867], ["O", 0.7077, 0.3624, 0.7807], ["O", 0.7389, 0.7857, 0.8408], ["O", 0.3046, 0.1603, 0.9585], ["O", 0.197, 0.857, 0.7918], ["O", 0.7501, 0.1065, 0.9082], ["Hf", 0.172, 0.5052, 0.9332], ["O", 0.796, 0.8785, 0.895], ["O", 0.7527, 0.0647, 0.7779], ["O", 0.1724, 0.8554, 0.6781], ["O", 0.2547, 0.2447, 0.851], ["O", 0.728, 0.6102, 0.9033], ["Hf", 0.9972, 0.8215, 0.7028], ["O", 0.0401, 0.8534, 0.8948], ["Ti", 0.8842, 0.4278, 0.7616], ["Hf", 0.5064, 0.3609, 0.6982], ["Hf", 0.8579, 0.7385, 0.8672], ["O", 0.1561, 0.3277, 0.6789], ["O", 0.8111, 0.1311, 0.6764], ["Hf", 0.5893, 0.5998, 0.8201], ["O", 0.3537, 0.3195, 0.7346], ["O", 0.3021, 0.1519, 0.7824], ["O", 0.2797, 0.0264, 0.8405], ["O", 0.3037, 0.6477, 0.6772], ["O", 0.021, 0.3342, 0.9107], ["O", 0.3037, 0.6129, 0.7349], ["O", 0.7893, 0.366, 0.8972], ["Hf", 0.7745, 0.2001, 0.8656], ["Hf", 0.1381, 0.484, 0.7024], ["N", 0.2914, 0.7943, 0.8468], ["Hf", 0.4536, 0.7975, 0.7045], ["Hf", 0.3683, 0.1695, 0.8744], ["N", 0.5754, 0.2528, 0.8585], ["O", 0.944, 0.1862, 0.8574]]}, "structure_after_r2scan": {"lattice_angstrom": [[9.567, 5.524, 0.0], [-9.567, 5.524, 0.0], [0.0, 0.0, 44.169]], "sites_fractional": [["Ga", 0.9952, 0.4977, 0.6354], ["Ga", 0.1656, 0.8361, 0.6356], ["Ga", 0.9932, 0.9959, 0.6356], ["Ga", 0.1629, 0.332, 0.6361], ["Ga", 0.3257, 0.6637, 0.6345], ["Ga", 0.3307, 0.1718, 0.6372], ["Ga", 0.4999, 0.5052, 0.6345], ["Ga", 0.6599, 0.8319, 0.634], ["Ga", 0.495, 0.999, 0.6344], ["Ga", 0.6639, 0.335, 0.6323], ["Ga", 0.834, 0.6666, 0.6363], ["Ga", 0.8326, 0.1637, 0.6344], ["N", 0.1616, 0.6675, 0.621], ["N", 0.3311, 0.0045, 0.621], ["N", 0.1608, 0.1648, 0.6218], ["N", 0.3292, 0.4988, 0.6209], ["N", 0.4922, 0.8309, 0.6202], ["N", 0.4968, 0.3357, 0.6201], ["N", 0.6686, 0.6694, 0.6207], ["N", 0.8293, 0.9969, 0.6201], ["N", 0.6646, 0.1656, 0.6208], ["N", 0.8318, 0.5003, 0.6203], ["N", 0.9994, 0.8343, 0.6206], ["N", 0.9978, 0.3313, 0.6205], ["Ga", 0.1658, 0.6671, 0.5767], ["Ga", 0.3327, 0.0009, 0.5769], ["Ga", 0.1659, 0.1663, 0.5772], ["Ga", 0.3326, 0.4995, 0.5766], ["Ga", 0.4988, 0.8329, 0.5762], ["Ga", 0.4988, 0.3332, 0.5763], ["Ga", 0.6677, 0.667, 0.5767], ["Ga", 0.8334, 0.9996, 0.5763], ["Ga", 0.6665, 0.1663, 0.5764], ["Ga", 0.8338, 0.5009, 0.5764], ["Ga", 1.0, 0.8336, 0.5768], ["Ga", 0.0001, 0.3332, 0.5766], ["N", 0.0, 0.5, 0.5619], ["N", 0.1667, 0.8333, 0.5619], ["N", 0.0, 0.0, 0.5619], ["N", 0.1667, 0.3333, 0.5619], ["N", 0.3333, 0.6667, 0.5619], ["N", 0.3333, 0.1667, 0.5619], ["N", 0.5, 0.5, 0.5619], ["N", 0.6667, 0.8333, 0.5619], ["N", 0.5, 0.0, 0.5619], ["N", 0.6667, 0.3333, 0.5619], ["N", 0.8333, 0.6667, 0.5619], ["N", 0.8333, 0.1667, 0.5619], ["Ga", 0.0, 0.5, 0.5176], ["Ga", 0.1667, 0.8333, 0.5176], ["Ga", 0.0, 0.0, 0.5176], ["Ga", 0.1667, 0.3333, 0.5176], ["Ga", 0.3333, 0.6667, 0.5176], ["Ga", 0.3333, 0.1667, 0.5176], ["Ga", 0.5, 0.5, 0.5176], ["Ga", 0.6667, 0.8333, 0.5176], ["Ga", 0.5, 0.0, 0.5176], ["Ga", 0.6667, 0.3333, 0.5176], ["Ga", 0.8333, 0.6667, 0.5176], ["Ga", 0.8333, 0.1667, 0.5176], ["N", 0.1667, 0.6667, 0.5031], ["N", 0.3333, 1.0, 0.5031], ["N", 0.1667, 0.1667, 0.5031], ["N", 0.3333, 0.5, 0.5031], ["N", 0.5, 0.8333, 0.5031], ["N", 0.5, 0.3333, 0.5031], ["N", 0.6667, 0.6667, 0.5031], ["N", 0.8333, 1.0, 0.5031], ["N", 0.6667, 0.1667, 0.5031], ["N", 0.8333, 0.5, 0.5031], ["N", 0.0, 0.8333, 0.5031], ["N", 1.0, 0.3333, 0.5031], ["Ga", 0.1667, 0.6667, 0.4588], ["Ga", 0.3333, 1.0, 0.4588], ["Ga", 0.1667, 0.1667, 0.4588], ["Ga", 0.3333, 0.5, 0.4588], ["Ga", 0.5, 0.8333, 0.4588], ["Ga", 0.5, 0.3333, 0.4588], ["Ga", 0.6667, 0.6667, 0.4588], ["Ga", 0.8333, 1.0, 0.4588], ["Ga", 0.6667, 0.1667, 0.4588], ["Ga", 0.8333, 0.5, 0.4588], ["Ga", 0.0, 0.8333, 0.4588], ["Ga", 1.0, 0.3333, 0.4588], ["N", 0.0, 0.5, 0.4443], ["N", 0.1667, 0.8333, 0.4443], ["N", 0.0, 0.0, 0.4443], ["N", 0.1667, 0.3333, 0.4443], ["N", 0.3333, 0.6667, 0.4443], ["N", 0.3333, 0.1667, 0.4443], ["N", 0.5, 0.5, 0.4443], ["N", 0.6667, 0.8333, 0.4443], ["N", 0.5, 0.0, 0.4443], ["N", 0.6667, 0.3333, 0.4443], ["N", 0.8333, 0.6667, 0.4443], ["N", 0.8333, 0.1667, 0.4443], ["Ga", 0.0, 0.5, 0.4], ["Ga", 0.1667, 0.8333, 0.4], ["Ga", 0.0, 0.0, 0.4], ["Ga", 0.1667, 0.3333, 0.4], ["Ga", 0.3333, 0.6667, 0.4], ["Ga", 0.3333, 0.1667, 0.4], ["Ga", 0.5, 0.5, 0.4], ["Ga", 0.6667, 0.8333, 0.4], ["Ga", 0.5, 0.0, 0.4], ["Ga", 0.6667, 0.3333, 0.4], ["Ga", 0.8333, 0.6667, 0.4], ["Ga", 0.8333, 0.1667, 0.4], ["N", 0.1667, 0.6667, 0.3855], ["N", 0.3333, 1.0, 0.3855], ["N", 0.1667, 0.1667, 0.3855], ["N", 0.3333, 0.5, 0.3855], ["N", 0.5, 0.8333, 0.3855], ["N", 0.5, 0.3333, 0.3855], ["N", 0.6667, 0.6667, 0.3855], ["N", 0.8333, 1.0, 0.3855], ["N", 0.6667, 0.1667, 0.3855], ["N", 0.8333, 0.5, 0.3855], ["N", 0.0, 0.8333, 0.3855], ["N", 1.0, 0.3333, 0.3855], ["H", 0.3333, 1.0, 0.3624], ["H", 0.1667, 0.1667, 0.3624], ["H", 0.3333, 0.5, 0.3624], ["H", 0.5, 0.8333, 0.3624], ["H", 0.6667, 0.6667, 0.3624], ["H", 0.6667, 0.1667, 0.3624], ["H", 0.8333, 0.5, 0.3624], ["H", 0.0, 0.8333, 0.3624], ["H", 1.0, 0.3333, 0.3624], ["Ga", 0.0009, 0.4986, 0.0004], ["Ga", 0.1733, 0.8357, 0.9982], ["Ga", 0.001, 0.0003, 0.9988], ["Ga", 0.1708, 0.3365, 0.0016], ["Ga", 0.3379, 0.6711, 0.0], ["Ga", 0.3339, 0.1644, 0.0001], ["Ga", 0.5039, 0.5009, 0.0017], ["Ga", 0.6683, 0.8308, 0.9987], ["Ga", 0.5061, 0.0012, 0.9991], ["Ga", 0.671, 0.3318, 0.9993], ["Ga", 0.8375, 0.6662, 0.0024], ["Ga", 0.8365, 0.1648, 0.0036], ["N", 0.1677, 0.6678, 0.0138], ["N", 0.3377, 0.0007, 0.0141], ["N", 0.1666, 0.1662, 0.0142], ["N", 0.3389, 0.5048, 0.015], ["N", 0.5047, 0.834, 0.0144], ["N", 0.5023, 0.3317, 0.0137], ["N", 0.6693, 0.6663, 0.0154], ["N", 0.8356, 0.9957, 0.0149], ["N", 0.669, 0.1654, 0.0154], ["N", 0.8362, 0.4989, 0.0151], ["N", 0.0067, 0.8367, 0.0133], ["N", 0.0041, 0.3345, 0.0156], ["Ga", 0.1667, 0.6672, 0.0583], ["Ga", 0.3341, 0.9999, 0.0583], ["Ga", 0.1662, 0.1662, 0.0586], ["Ga", 0.3344, 0.5014, 0.059], ["Ga", 0.501, 0.8337, 0.0584], ["Ga", 0.5005, 0.3328, 0.0585], ["Ga", 0.6667, 0.6672, 0.0591], ["Ga", 0.8335, 0.9984, 0.0589], ["Ga", 0.666, 0.1661, 0.059], ["Ga", 0.8335, 0.4993, 0.059], ["Ga", 0.0018, 0.8346, 0.0583], ["Ga", 0.0008, 0.334, 0.0594], ["N", 0.0, 0.5, 0.0733], ["N", 0.1667, 0.8333, 0.0733], ["N", 0.0, 0.0, 0.0733], ["N", 0.1667, 0.3333, 0.0733], ["N", 0.3333, 0.6667, 0.0733], ["N", 0.3333, 0.1667, 0.0733], ["N", 0.5, 0.5, 0.0733], ["N", 0.6667, 0.8333, 0.0733], ["N", 0.5, 0.0, 0.0733], ["N", 0.6667, 0.3333, 0.0733], ["N", 0.8333, 0.6667, 0.0733], ["N", 0.8333, 0.1667, 0.0733], ["Ga", 0.0, 0.5, 0.1176], ["Ga", 0.1667, 0.8333, 0.1176], ["Ga", 0.0, 0.0, 0.1176], ["Ga", 0.1667, 0.3333, 0.1176], ["Ga", 0.3333, 0.6667, 0.1176], ["Ga", 0.3333, 0.1667, 0.1176], ["Ga", 0.5, 0.5, 0.1176], ["Ga", 0.6667, 0.8333, 0.1176], ["Ga", 0.5, 0.0, 0.1176], ["Ga", 0.6667, 0.3333, 0.1176], ["Ga", 0.8333, 0.6667, 0.1176], ["Ga", 0.8333, 0.1667, 0.1176], ["N", 0.1667, 0.6667, 0.1321], ["N", 0.3333, 1.0, 0.1321], ["N", 0.1667, 0.1667, 0.1321], ["N", 0.3333, 0.5, 0.1321], ["N", 0.5, 0.8333, 0.1321], ["N", 0.5, 0.3333, 0.1321], ["N", 0.6667, 0.6667, 0.1321], ["N", 0.8333, 1.0, 0.1321], ["N", 0.6667, 0.1667, 0.1321], ["N", 0.8333, 0.5, 0.1321], ["N", 0.0, 0.8333, 0.1321], ["N", 1.0, 0.3333, 0.1321], ["Ga", 0.1667, 0.6667, 0.1764], ["Ga", 0.3333, 1.0, 0.1764], ["Ga", 0.1667, 0.1667, 0.1764], ["Ga", 0.3333, 0.5, 0.1764], ["Ga", 0.5, 0.8333, 0.1764], ["Ga", 0.5, 0.3333, 0.1764], ["Ga", 0.6667, 0.6667, 0.1764], ["Ga", 0.8333, 1.0, 0.1764], ["Ga", 0.6667, 0.1667, 0.1764], ["Ga", 0.8333, 0.5, 0.1764], ["Ga", 0.0, 0.8333, 0.1764], ["Ga", 1.0, 0.3333, 0.1764], ["N", 0.0, 0.5, 0.1909], ["N", 0.1667, 0.8333, 0.1909], ["N", 0.0, 0.0, 0.1909], ["N", 0.1667, 0.3333, 0.1909], ["N", 0.3333, 0.6667, 0.1909], ["N", 0.3333, 0.1667, 0.1909], ["N", 0.5, 0.5, 0.1909], ["N", 0.6667, 0.8333, 0.1909], ["N", 0.5, 0.0, 0.1909], ["N", 0.6667, 0.3333, 0.1909], ["N", 0.8333, 0.6667, 0.1909], ["N", 0.8333, 0.1667, 0.1909], ["Ga", 0.0, 0.5, 0.2352], ["Ga", 0.1667, 0.8333, 0.2352], ["Ga", 0.0, 0.0, 0.2352], ["Ga", 0.1667, 0.3333, 0.2352], ["Ga", 0.3333, 0.6667, 0.2352], ["Ga", 0.3333, 0.1667, 0.2352], ["Ga", 0.5, 0.5, 0.2352], ["Ga", 0.6667, 0.8333, 0.2352], ["Ga", 0.5, 0.0, 0.2352], ["Ga", 0.6667, 0.3333, 0.2352], ["Ga", 0.8333, 0.6667, 0.2352], ["Ga", 0.8333, 0.1667, 0.2352], ["N", 0.1667, 0.6667, 0.2497], ["N", 0.3333, 1.0, 0.2497], ["N", 0.1667, 0.1667, 0.2497], ["N", 0.3333, 0.5, 0.2497], ["N", 0.5, 0.8333, 0.2497], ["N", 0.5, 0.3333, 0.2497], ["N", 0.6667, 0.6667, 0.2497], ["N", 0.8333, 1.0, 0.2497], ["N", 0.6667, 0.1667, 0.2497], ["N", 0.8333, 0.5, 0.2497], ["N", 0.0, 0.8333, 0.2497], ["N", 1.0, 0.3333, 0.2497], ["H", 0.3333, 1.0, 0.2728], ["H", 0.1667, 0.1667, 0.2728], ["H", 0.3333, 0.5, 0.2728], ["H", 0.5, 0.8333, 0.2728], ["H", 0.6667, 0.6667, 0.2728], ["H", 0.6667, 0.1667, 0.2728], ["H", 0.8333, 0.5, 0.2728], ["H", 0.0, 0.8333, 0.2728], ["H", 1.0, 0.3333, 0.2728], ["O", 0.5172, 0.5027, 0.9583], ["O", 0.209, 0.5923, 0.7916], ["Ti", 0.6712, 0.3753, 0.8239], ["Hf", 0.7014, 0.2039, 0.7], ["O", 0.5111, 0.1226, 0.7941], ["N", 0.7169, 0.5394, 0.8481], ["Hf", 0.04, 0.5272, 0.8245], ["O", 0.4406, 0.8633, 0.7892], ["Hf", 0.9808, 0.8103, 0.7864], ["Hf", 0.7916, 0.9576, 0.7049], ["Hf", 0.836, 0.3011, 0.9358], ["O", 0.8439, 0.3727, 0.8357], ["Hf", 0.4994, 0.2857, 0.7655], ["O", 0.5291, 0.4056, 0.807], ["O", 0.0534, 0.5578, 0.7364], ["N", 0.6849, 0.8189, 0.9559], ["O", 0.824, 0.6567, 0.9611], ["O", 0.0436, 0.7783, 0.7457], ["O", 0.5033, 0.9844, 0.9581], ["O", 0.9966, 0.9973, 0.9543], ["O", 0.0092, 0.658, 0.8566], ["Hf", 0.3696, 0.8563, 0.9294], ["O", 0.216, 0.6728, 0.9045], ["O", 0.7634, 0.701, 0.788], ["Hf", 0.2077, 0.7312, 0.7587], ["Hf", 0.6577, 0.6649, 0.7487], ["Hf", 0.1793, 0.1311, 0.8123], ["O", 0.8514, 0.1556, 0.9622], ["O", 0.3197, 0.9956, 0.9019], ["O", 0.973, 0.6147, 0.792], ["O", 0.9628, 0.1057, 0.7288], ["N", 0.3361, 0.1959, 0.6799], ["O", 0.6982, 0.3198, 0.9593], ["Hf", 0.5677, 0.0263, 0.7618], ["Hf", 0.1554, 0.9902, 0.9302], ["Hf", 0.2772, 0.4802, 0.7703], ["O", 0.6545, 0.3297, 0.6748], ["O", 0.482, 0.9941, 0.6766], ["O", 0.2998, 0.4607, 0.906], ["Hf", 0.9617, 0.1774, 0.7701], ["O", 0.5898, 0.7832, 0.732], ["Hf", 0.3398, 0.0242, 0.7043], ["N", 0.1756, 0.4979, 0.8528], ["O", 0.002, 0.471, 0.9586], ["O", 0.0214, 0.8675, 0.8336], ["O", 0.4846, 0.6741, 0.8489], ["O", 0.1681, 0.0232, 0.7221], ["N", 0.5277, 0.1802, 0.7293], ["Ti", 0.1534, 0.8396, 0.861], ["O", 0.8335, 0.8155, 0.728], ["O", 0.835, 0.3064, 0.7321], ["O", 0.4839, 0.8183, 0.898], ["Hf", 0.6381, 0.8649, 0.8679], ["O", 0.1347, 0.3508, 0.7383], ["O", 0.5146, 0.5166, 0.6758], ["O", 0.487, 0.5895, 0.7803], ["O", 0.9668, 0.9771, 0.6782], ["O", 0.6237, 0.4799, 0.7366], ["Ti", 0.6858, 0.6553, 0.9419], ["O", 0.648, 0.0254, 0.848], ["Hf", 0.8208, 0.9935, 0.9341], ["O", 0.4895, 0.3457, 0.9043], ["O", 0.1962, 0.8619, 0.9557], ["N", 0.3656, 0.8851, 0.7326], ["Ti", 0.6651, 0.4247, 0.8856], ["Ti", 0.317, 0.668, 0.8678], ["Hf", 0.1382, 0.3213, 0.8739], ["O", 0.1604, 0.2939, 0.7954], ["O", 0.9993, 0.4755, 0.6759], ["O", 0.3214, 0.6828, 0.9583], ["Hf", 0.3458, 0.3416, 0.9347], ["Ti", 0.3684, 0.9445, 0.8128], ["O", 0.6361, 0.8384, 0.675], ["O", 0.8693, 0.6783, 0.6767], ["O", 0.2088, 0.3722, 0.9607], ["O", 0.2105, 0.1746, 0.9061], ["Hf", 0.1773, 0.2046, 0.7111], ["O", 0.6523, 0.0184, 0.7202], ["O", 0.0028, 0.0162, 0.7868], ["O", 0.9665, 0.3655, 0.7867], ["O", 0.7157, 0.3737, 0.7803], ["O", 0.7446, 0.7943, 0.8413], ["O", 0.3067, 0.164, 0.9585], ["O", 0.2038, 0.871, 0.7917], ["O", 0.7573, 0.113, 0.9077], ["Hf", 0.1751, 0.5114, 0.9329], ["O", 0.8002, 0.8852, 0.8954], ["O", 0.759, 0.0743, 0.7765], ["O", 0.1751, 0.8622, 0.6777], ["O", 0.2635, 0.2557, 0.8512], ["O", 0.7289, 0.6157, 0.9033], ["Hf", 0.0006, 0.8273, 0.703], ["O", 0.0444, 0.8607, 0.8948], ["Ti", 0.8923, 0.4385, 0.7618], ["Hf", 0.5142, 0.3687, 0.6981], ["Hf", 0.8614, 0.7459, 0.8678], ["O", 0.1609, 0.3338, 0.6788], ["O", 0.8153, 0.1376, 0.676], ["Hf", 0.597, 0.6103, 0.8203], ["O", 0.3619, 0.3266, 0.7342], ["O", 0.3084, 0.1619, 0.7821], ["O", 0.2815, 0.0332, 0.8408], ["O", 0.3079, 0.6526, 0.677], ["O", 0.0234, 0.3438, 0.9097], ["O", 0.3108, 0.6214, 0.7349], ["O", 0.7903, 0.3695, 0.8969], ["Hf", 0.7828, 0.2083, 0.8653], ["Hf", 0.1436, 0.4909, 0.7029], ["N", 0.2951, 0.8025, 0.8466], ["Hf", 0.4585, 0.8039, 0.7045], ["Hf", 0.3709, 0.1749, 0.8748], ["N", 0.5768, 0.2605, 0.858], ["O", 0.9522, 0.1954, 0.8562]]}, "definitions": "The barrier for holes is the channel's valence edge less the insulator's, and that for electrons is the insulator's conduction edge less the channel's. By our own rule, the glass's valence edge passes over one filled level for every 20 anions, which in oxides usually puts it 0.2 to 0.7 eV under the highest, and with nitrogen can put it further. Its conduction edge passes over up to as many empty levels that are spread over fewer than ten atoms.", "run_times": ["r²SCAN and HSE06 on the channel's crystal (4 atoms): 11 s on 16 vCPUs (Intel Xeon).", "melt, quench and vibrations of the glass with PET-MAD, 6 runs (102 atoms): 1,681 to 1,885 s each on 4 vCPUs (AMD EPYC).", "r²SCAN relaxation of the glass in the DFT code, 6 runs (102 atoms): 253 to 744 s each on 16 vCPUs (AMD EPYC, Intel Xeon).", "levels of the glass in the DFT code, once with HSE06 and twice with dielectric-dependent PBE0, 6 runs (102 atoms): 489 to 1,122 s each on 16 vCPUs (AMD EPYC, Intel Xeon).", "melt and quench of the insulator on the channel with PET-MAD, 10 runs (281 atoms): 656 to 2,277 s each on 16 vCPUs (AMD EPYC, Intel Xeon).", "r²SCAN relaxation of the stack in the DFT code, 10 runs (371 atoms): 408 to 993 s each on 16 vCPUs (AMD EPYC, Intel Xeon)."]}